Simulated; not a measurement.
{"series": "H, at the dangling bond that H111 leaves in a stack of SiO₂ on Si(001) (model 3), and in stacks of the same bonding, by the stack's biaxial strain", "what_changes": "the stack's biaxial strain", "about": "These values are gathered from the members' own records, and the series may have further members that aren't given here. A pair of members is compared in the methods that have both. The methods disagree on it if two put it in opposite orders, each by more than any stated margin, and it's otherwise too close to tell if one is within that margin. Signs are counted likewise. A percentage is null where the mean size is within the margin. Agreement between methods doesn't show that they're right.", "quantities": [{"quantity": "the binding energy against the free atoms or radicals, in eV, with the Fermi level at mid-gap in the material that each member names", "methods_and_checks": [{"for": ["0%: a dangling bond on Si, backed by two Si and one O, with Si"], "about": "Plane-wave PAW DFT, with waves that fade out about a cutoff of 510 eV and end at 561, the one k-point (¼, ¼, ¼) and 0.01 eV of Gaussian smearing. The meta-GGA r²SCAN and the screened hybrid HSE06 each relaxed all the atoms, at a fixed lattice. The learned potential PET-MAD proposed the forms. Each defect is in its lowest held charge, and a group such as OH is whole unless a note says otherwise. A layer's band edges are calculated apart, in the same functional on a k-mesh, and lined up by the potential at its inner atoms. They are the bulk material's, and lack a thin layer's confinement, though a monolayer's are those of the lone sheet. A crystal's have r²SCAN's shift from spin–orbit coupling, which nothing else has, and a glass's lie in the tails of its bands. Against 10 measured activation energies of H₂'s reaction with dangling bonds and of the H's loss, with zero-point terms, HSE06 was 0.35 eV off on average (16% of their size). That missed our marks, but beat predicting no change between like cases. The others' mean misses were: HISS 0.36 eV (17%), r²SCAN 0.39 eV (18%). At the Si and Ge of a channel, its barriers counted from H₂ in the gas were on average 0.33 eV too low (21%), and its energies to free an H atom 0.48 eV too high (18%). Some of the measured barriers count from H₂ dissolved in the oxide, which could move that first error by 0.1 eV (6%) either way. Those are all in Si, SiGe, SiC or SiO₂, and no other material's, passivant's or step's energy was checked. r²SCAN's anharmonic X–H stretches were on average 2.6% from 12 measured ones, some of them on free surfaces. That failed our check, as it did no better between like cases than predicting no change. Against 10 measured levels of dangling bonds at Si and SiC under SiO₂, HSE06 was 0.58 eV off on average (28% of the gap). That failed our check, as it did no better between like cases than predicting no change. On Si its +1/0 levels were on average 0.31 eV too low (28%), and its 0/−1 levels 0.13 eV too high (12%). On SiC those of a C adatom over a second-layer C, which may not be the measured centre, were 2.01 eV too high (62%). Against 46 measured levels of main-group defects in bulk crystals, placed in the middle of such stacks' channels, HSE06 gave a value for 43, and was 0.13 eV off on average (7% of the gap). That missed our marks, but beat predicting no change between like cases. Against 24 measured levels of transition metals placed likewise, HSE06 was 0.18 eV off on average (13% of the gap). That passed our check. Against 9 measured levels in insulators, which are less surely assigned, HSE06 gave a value for 7, and was 0.54 eV off on average (8% of the insulator's calculated gap), mostly too low. That missed our marks, but beat predicting no change between like cases. Against 36 measured valence offsets at insulators, HSE06 was 0.73 eV off on average (36% of their size), mostly too low. That missed our marks, but beat predicting no change between like cases. HSE06's isotropic hyperfine couplings were a median of 22% from 9 measured ones. That missed our marks, but beat predicting no change between like cases. For SiO₂ on Si(001) (model 3), the HSE06 barrier for holes from Si into amorphous SiO₂, as a mean over its interfaces, is 0.69 eV (15%) under the median of 4 laboratories' measurements. For SiO₂ on Si(001) (model 3), the HSE06 barrier for electrons from the valence edge of Si into amorphous SiO₂, as a mean over its interfaces, is 0.55 eV (13%) under the median of 2 laboratories' measurements. On SiO₂ on Si(001) (model 3): The disorder of so small a cell leaves a built-in field of about 0.5 V/nm in the film, in HSE06, which shifts its levels with depth."}, {"for": ["+1.5%: a dangling bond on Si, backed by two Si and one O, with Si"], "about": "Plane-wave PAW DFT, with waves that fade out about a cutoff of 510 eV and end at 561, the one k-point (¼, ¼, ¼) and 0.01 eV of Gaussian smearing. The meta-GGA r²SCAN and the screened hybrid HSE06 each relaxed all the atoms, at a fixed lattice. The learned potential PET-MAD proposed the forms. Each defect is in its lowest held charge, and a group such as OH is whole unless a note says otherwise. A layer's band edges are calculated apart, in the same functional on a k-mesh, and lined up by the potential at its inner atoms. They are the bulk material's, and lack a thin layer's confinement, though a monolayer's are those of the lone sheet. A crystal's have r²SCAN's shift from spin–orbit coupling, which nothing else has, and a glass's lie in the tails of its bands. Against 10 measured activation energies of H₂'s reaction with dangling bonds and of the H's loss, with zero-point terms, HSE06 was 0.35 eV off on average (16% of their size). That missed our marks, but beat predicting no change between like cases. The others' mean misses were: HISS 0.36 eV (17%), r²SCAN 0.39 eV (18%). At the Si and Ge of a channel, its barriers counted from H₂ in the gas were on average 0.33 eV too low (21%), and its energies to free an H atom 0.48 eV too high (18%). Some of the measured barriers count from H₂ dissolved in the oxide, which could move that first error by 0.1 eV (6%) either way. Those are all in Si, SiGe, SiC or SiO₂, and no other material's, passivant's or step's energy was checked. r²SCAN's anharmonic X–H stretches were on average 2.6% from 12 measured ones, some of them on free surfaces. That failed our check, as it did no better between like cases than predicting no change. Against 10 measured levels of dangling bonds at Si and SiC under SiO₂, HSE06 was 0.58 eV off on average (28% of the gap). That failed our check, as it did no better between like cases than predicting no change. On Si its +1/0 levels were on average 0.31 eV too low (28%), and its 0/−1 levels 0.13 eV too high (12%). On SiC those of a C adatom over a second-layer C, which may not be the measured centre, were 2.01 eV too high (62%). Against 46 measured levels of main-group defects in bulk crystals, placed in the middle of such stacks' channels, HSE06 gave a value for 43, and was 0.13 eV off on average (7% of the gap). That missed our marks, but beat predicting no change between like cases. Against 24 measured levels of transition metals placed likewise, HSE06 was 0.18 eV off on average (13% of the gap). That passed our check. Against 9 measured levels in insulators, which are less surely assigned, HSE06 gave a value for 7, and was 0.54 eV off on average (8% of the insulator's calculated gap), mostly too low. That missed our marks, but beat predicting no change between like cases. Against 36 measured valence offsets at insulators, HSE06 was 0.73 eV off on average (36% of their size), mostly too low. That missed our marks, but beat predicting no change between like cases. HSE06's isotropic hyperfine couplings were a median of 22% from 9 measured ones. That missed our marks, but beat predicting no change between like cases. On SiO₂ on stretched Si(001): The disorder of so small a cell leaves a built-in field of about 0.5 V/nm in the film, in HSE06, which shifts its levels with depth."}], "members": [{"member": "0%: a dangling bond on Si, backed by two Si and one O, with Si", "HSE06": 3.33, "HISS": 3.4, "r²SCAN": 3.37}, {"member": "+1.5%: a dangling bond on Si, backed by two Si and one O, with Si", "note": "At mid-gap HSE06 has the charge +1 when bare, and 0 with the passivant.", "HSE06": 3.35, "HISS": 3.43, "r²SCAN": 3.4}], "agreement": {"margin": 0.05, "all methods": {"on_each_member's_sign": {"agree": 2, "disagree": 0}, "on_each_pair's_order": {"agree": 0, "disagree": 0, "too_close_to_tell": 1}}, "HISS against HSE06": {"on_each_member's_sign": {"agree": 2, "disagree": 0}, "on_each_pair's_order": {"agree": 0, "disagree": 0, "too_close_to_tell": 1}, "mean_difference": 0.075, "mean_absolute_difference_as_percent_of_the_mean_size": 2.2, "mean_absolute_difference_in_changes_between_members_as_percent_of_their_mean_size": null}, "r²SCAN against HSE06": {"on_each_member's_sign": {"agree": 2, "disagree": 0}, "on_each_pair's_order": {"agree": 0, "disagree": 0, "too_close_to_tell": 1}, "mean_difference": 0.045, "mean_absolute_difference_as_percent_of_the_mean_size": 1.3, "mean_absolute_difference_in_changes_between_members_as_percent_of_their_mean_size": null}}}, {"quantity": "the energy that passivation takes up, in eV, with atoms exchanged with their elements and the Fermi level at mid-gap in the material that each member names", "methods_and_checks": [{"for": ["0%: a dangling bond on Si, backed by two Si and one O, with Si"], "about": "Plane-wave PAW DFT, with waves that fade out about a cutoff of 510 eV and end at 561, the one k-point (¼, ¼, ¼) and 0.01 eV of Gaussian smearing. The meta-GGA r²SCAN and the screened hybrid HSE06 each relaxed all the atoms, at a fixed lattice. The learned potential PET-MAD proposed the forms. Each defect is in its lowest held charge, and a group such as OH is whole unless a note says otherwise. A layer's band edges are calculated apart, in the same functional on a k-mesh, and lined up by the potential at its inner atoms. They are the bulk material's, and lack a thin layer's confinement, though a monolayer's are those of the lone sheet. A crystal's have r²SCAN's shift from spin–orbit coupling, which nothing else has, and a glass's lie in the tails of its bands. Against 10 measured activation energies of H₂'s reaction with dangling bonds and of the H's loss, with zero-point terms, HSE06 was 0.35 eV off on average (16% of their size). That missed our marks, but beat predicting no change between like cases. The others' mean misses were: HISS 0.36 eV (17%), r²SCAN 0.39 eV (18%). At the Si and Ge of a channel, its barriers counted from H₂ in the gas were on average 0.33 eV too low (21%), and its energies to free an H atom 0.48 eV too high (18%). Some of the measured barriers count from H₂ dissolved in the oxide, which could move that first error by 0.1 eV (6%) either way. Those are all in Si, SiGe, SiC or SiO₂, and no other material's, passivant's or step's energy was checked. r²SCAN's anharmonic X–H stretches were on average 2.6% from 12 measured ones, some of them on free surfaces. That failed our check, as it did no better between like cases than predicting no change. Against 10 measured levels of dangling bonds at Si and SiC under SiO₂, HSE06 was 0.58 eV off on average (28% of the gap). That failed our check, as it did no better between like cases than predicting no change. On Si its +1/0 levels were on average 0.31 eV too low (28%), and its 0/−1 levels 0.13 eV too high (12%). On SiC those of a C adatom over a second-layer C, which may not be the measured centre, were 2.01 eV too high (62%). Against 46 measured levels of main-group defects in bulk crystals, placed in the middle of such stacks' channels, HSE06 gave a value for 43, and was 0.13 eV off on average (7% of the gap). That missed our marks, but beat predicting no change between like cases. Against 24 measured levels of transition metals placed likewise, HSE06 was 0.18 eV off on average (13% of the gap). That passed our check. Against 9 measured levels in insulators, which are less surely assigned, HSE06 gave a value for 7, and was 0.54 eV off on average (8% of the insulator's calculated gap), mostly too low. That missed our marks, but beat predicting no change between like cases. Against 36 measured valence offsets at insulators, HSE06 was 0.73 eV off on average (36% of their size), mostly too low. That missed our marks, but beat predicting no change between like cases. HSE06's isotropic hyperfine couplings were a median of 22% from 9 measured ones. That missed our marks, but beat predicting no change between like cases. For SiO₂ on Si(001) (model 3), the HSE06 barrier for holes from Si into amorphous SiO₂, as a mean over its interfaces, is 0.69 eV (15%) under the median of 4 laboratories' measurements. For SiO₂ on Si(001) (model 3), the HSE06 barrier for electrons from the valence edge of Si into amorphous SiO₂, as a mean over its interfaces, is 0.55 eV (13%) under the median of 2 laboratories' measurements. On SiO₂ on Si(001) (model 3): The disorder of so small a cell leaves a built-in field of about 0.5 V/nm in the film, in HSE06, which shifts its levels with depth."}, {"for": ["+1.5%: a dangling bond on Si, backed by two Si and one O, with Si"], "about": "Plane-wave PAW DFT, with waves that fade out about a cutoff of 510 eV and end at 561, the one k-point (¼, ¼, ¼) and 0.01 eV of Gaussian smearing. The meta-GGA r²SCAN and the screened hybrid HSE06 each relaxed all the atoms, at a fixed lattice. The learned potential PET-MAD proposed the forms. Each defect is in its lowest held charge, and a group such as OH is whole unless a note says otherwise. A layer's band edges are calculated apart, in the same functional on a k-mesh, and lined up by the potential at its inner atoms. They are the bulk material's, and lack a thin layer's confinement, though a monolayer's are those of the lone sheet. A crystal's have r²SCAN's shift from spin–orbit coupling, which nothing else has, and a glass's lie in the tails of its bands. Against 10 measured activation energies of H₂'s reaction with dangling bonds and of the H's loss, with zero-point terms, HSE06 was 0.35 eV off on average (16% of their size). That missed our marks, but beat predicting no change between like cases. The others' mean misses were: HISS 0.36 eV (17%), r²SCAN 0.39 eV (18%). At the Si and Ge of a channel, its barriers counted from H₂ in the gas were on average 0.33 eV too low (21%), and its energies to free an H atom 0.48 eV too high (18%). Some of the measured barriers count from H₂ dissolved in the oxide, which could move that first error by 0.1 eV (6%) either way. Those are all in Si, SiGe, SiC or SiO₂, and no other material's, passivant's or step's energy was checked. r²SCAN's anharmonic X–H stretches were on average 2.6% from 12 measured ones, some of them on free surfaces. That failed our check, as it did no better between like cases than predicting no change. Against 10 measured levels of dangling bonds at Si and SiC under SiO₂, HSE06 was 0.58 eV off on average (28% of the gap). That failed our check, as it did no better between like cases than predicting no change. On Si its +1/0 levels were on average 0.31 eV too low (28%), and its 0/−1 levels 0.13 eV too high (12%). On SiC those of a C adatom over a second-layer C, which may not be the measured centre, were 2.01 eV too high (62%). Against 46 measured levels of main-group defects in bulk crystals, placed in the middle of such stacks' channels, HSE06 gave a value for 43, and was 0.13 eV off on average (7% of the gap). That missed our marks, but beat predicting no change between like cases. Against 24 measured levels of transition metals placed likewise, HSE06 was 0.18 eV off on average (13% of the gap). That passed our check. Against 9 measured levels in insulators, which are less surely assigned, HSE06 gave a value for 7, and was 0.54 eV off on average (8% of the insulator's calculated gap), mostly too low. That missed our marks, but beat predicting no change between like cases. Against 36 measured valence offsets at insulators, HSE06 was 0.73 eV off on average (36% of their size), mostly too low. That missed our marks, but beat predicting no change between like cases. HSE06's isotropic hyperfine couplings were a median of 22% from 9 measured ones. That missed our marks, but beat predicting no change between like cases. On SiO₂ on stretched Si(001): The disorder of so small a cell leaves a built-in field of about 0.5 V/nm in the film, in HSE06, which shifts its levels with depth."}], "members": [{"member": "0%: a dangling bond on Si, backed by two Si and one O, with Si", "HSE06": -1.07, "HISS": -1.14, "r²SCAN": -1.03}, {"member": "+1.5%: a dangling bond on Si, backed by two Si and one O, with Si", "note": "At mid-gap HSE06 has the charge +1 when bare, and 0 with the passivant.", "HSE06": -1.09, "HISS": -1.17, "r²SCAN": -1.06}], "agreement": {"margin": 0.05, "all methods": {"on_each_member's_sign": {"agree": 2, "disagree": 0}, "on_each_pair's_order": {"agree": 0, "disagree": 0, "too_close_to_tell": 1}}, "HISS against HSE06": {"on_each_member's_sign": {"agree": 2, "disagree": 0}, "on_each_pair's_order": {"agree": 0, "disagree": 0, "too_close_to_tell": 1}, "mean_difference": -0.075, "mean_absolute_difference_as_percent_of_the_mean_size": 6.9, "mean_absolute_difference_in_changes_between_members_as_percent_of_their_mean_size": null}, "r²SCAN against HSE06": {"on_each_member's_sign": {"agree": 2, "disagree": 0}, "on_each_pair's_order": {"agree": 0, "disagree": 0, "too_close_to_tell": 1}, "mean_difference": 0.035, "mean_absolute_difference_as_percent_of_the_mean_size": 3.2, "mean_absolute_difference_in_changes_between_members_as_percent_of_their_mean_size": null}}}]}